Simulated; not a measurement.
{"formula": "Ca5FeO6", "space_group": "C2/m", "property": "magnetic ordering temperature, exchange couplings and magnons", "method": {"name": "r²SCAN+U (U = 2.5 eV on Fe) fit to collinear orders' energies, with a classical Monte Carlo", "program": "The DFT code and UppASD 6.0.2", "known_error": "On oxides and fluorides with a U it was mostly too low, and came within a quarter of the measured ordering temperature for 7 of 9 in our first test but only 1 of 11 in a second, where it gave 0.1 to 2 times the measured one, and it was far too high for a ferromagnetic iodide."}, "notes": ["These values belong to the calculated collinear order, which may well not be the real one, and another order would have others.", "The couplings are from the energies of collinear orders, with the relaxed crystal held. 10 runs were made, in cells of up to 24 atoms. The k-meshes have 30 to 32 points.", "They are fitted to E = −Σ J e·e over pairs of unit vectors, so a positive J favours parallel spins. There are 5 couplings, out to 7.5 Å, which take in those of longer bonds. They have as many terms as there are energies, so nothing tests the fit.", "The model leaves out anisotropy, which can hold a collinear order against a small gain.", "The Curie–Weiss temperature is much rougher than an ordering temperature, and can have the wrong sign where couplings compete.", "A coupling's neighbours are the number of such pairs that an atom of its first site has, on average.", "With the same couplings, quantum spins S would have mean-field and Curie–Weiss temperatures (S + 1)/S times as large as these classical ones.", "With a U the couplings and magnons may still be too strong. Classical spins order too low, which can hide that in the temperature.", "The remaining notes are on the crystal's structure and ground state.", "In our tests on oxides, the gap in r²SCAN with a U missed measured ones by 0.5 eV on average, and was about as often too wide as too narrow.", "r²SCAN+U can choose the wrong magnetic order, or give one to a crystal that really has none."], "caution": "Some of these results are doubtful; see the notes after them.", "structure": {"cell": {"a": 5.752, "b": 10.073, "c": 5.743, "beta": 108.51}, "sites": [["Ca", "2a", 0, 0, 0], ["Ca", "4g", 0, 0.335, 0], ["Ca", "4h", 0, 0.1695, 0.5], ["Fe", "2d", 0, 0.5, 0.5], ["O", "4i", 0.2674, 0, 0.7313], ["O", "8j", 0.2484, 0.1646, 0.2476]], "relaxed_in": "r²SCAN+U (U = 2.5 eV on Fe)", "starting_structure": "a calculated one from the Alexandria database"}, "values": {"neel_temperature_K": 0.46, "mean_field_temperature_K": 0.9, "curie_weiss_temperature_K": -1.6, "model_keeps_the_order": false, "magnon_bandwidth_meV": null, "mean_spins_with_what_they_induce_μB": {"Fe": 4.0}, "chief_couplings": [{"pair": "Fe–Fe", "distance_Å": 5.75, "neighbours": 4, "spins": "half opposed", "J_meV": 0.0}, {"pair": "Fe–Fe", "distance_Å": 5.8, "neighbours": 4, "spins": "parallel", "J_meV": -0.03}, {"pair": "Fe–Fe", "distance_Å": 6.72, "neighbours": 2, "spins": "opposed", "J_meV": -0.06}, {"pair": "Fe–Fe", "distance_Å": 7.49, "neighbours": 4, "spins": "opposed", "J_meV": -0.05}]}, "ground_state": {"method": "r²SCAN+U", "program": "dft", "energy_above_hull_meV_per_atom": 34, "magnetic_order": "antiferromagnetic", "kind_of_order_is_decided_in_this_method": false}, "notes_on_the_results": {"notes": ["All of one atom's couplings add up to: Fe +0.23 meV. In such a sum each counts as positive where it favours this order. In the model, parallel spins lie 0.32 meV per spin above this order, with the structure held.", "Cooled in UppASD, the model ends in a spiral or canted state, under 0.01 meV per spin below this order. That gain is 0.3% of the cooled state's energy. In that state the Fe–Fe pairs at 5.80 Å that are parallel in this order have a mean cosine of −0.06, and the Fe–Fe pairs at 6.72 Å that are opposed in this order have a mean cosine of −0.54.", "In a classical Monte Carlo (UppASD) the cooled state orders at 0.46 K, against 0.90 K in mean field. That state isn't the collinear order that was calculated, but is nearly level with it and has no net moment either, so its temperatures are taken for the crystal's. Couplings that oppose this order cancel 31% of those that favour it. The Monte Carlo's figure is sensitive to errors in that share.", "The remaining notes are on the crystal's structure and ground state.", "The lowest calculated mixture of competing phases rests on the fitted energy of Fe, with which that metal's compounds are usually off by 0.1 eV for each of its atoms, and seldom by over 0.3. Alloys and other metal-rich compounds of Fe are left out in r²SCAN+U, and one of them might lower the mixture.", "The magnetic order is undecided, since the lowest states are too close to rank with confidence.", "The gap depends on the order: in r²SCAN+U and on the same k-points, another state, with a net moment of 4.0 μB per formula unit, has a gap that is 0.25 eV narrower."]}, "run_times": {"this_property": ["r²SCAN+U single point, 6 runs (24 atoms, spin-polarised): from 27 s (30 k-points) to 40 s (32 k-points) on 4 vCPUs (AMD EPYC), summing to 3.2 min.", "r²SCAN+U single point, 4 runs (24 atoms, 32 k-points, spin-polarised): 13 to 14 s each on 16 vCPUs (AMD EPYC), summing to 54 s.", "UppASD, classical Heisenberg Monte Carlo temperature scan with the model's ground state (2 spins and 14 couplings per cell, supercells of some thousands of spins): 1.7 min on 16 vCPUs (AMD EPYC).", "Together these used 55 vCPU-minutes."]}}